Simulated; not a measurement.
{"material": "amorphous Si₀.₇Zr₀.₃O₁.₄₅N₀.₃₆ on monolayer WSe₂", "family": "amorphous insulators on monolayer channels", "design": {"channel": "WSe2", "host": "Si", "guest": "Zr", "share": 0.3, "nitrogen": 0.2}, "what": "one periodic stack of amorphous Si₀.₇Zr₀.₃O₁.₄₅N₀.₃₆ and monolayer WSe₂, with two interfaces", "formula": "W12Zr14H8N18O71Se24Si33", "method": "A stack is periodic, with one perfect trigonal prismatic sheet of 12 formula units between the two faces of a film of the insulator. The film was melted and quenched alone by the learned potential PET-MAD, with every mass set to 25 u, and four hydrogens on each face, which extra anions balance (two H₂O in an oxide). Restraints kept it within 21 Å, the anions apart, and each hydrogen on an anion near its face. That potential, with D3's dispersion, laid the sheet on the film and set the stack's height. Then r²SCAN+rVV10 relaxed its atoms for up to about eight steps at Γ, and r²SCAN at one other k-point lined up the sheet and the film's middle by the potentials at their atoms. The insulator's edges are medians over 6 cells of the glass alone, which PET-MAD quenched and r²SCAN relaxed. They are from PBE0 with 1/ε∞ of exact exchange, in one snapshot of PET-MAD's zero-point and 300 K vibrations. The sheet is cut from the 2H crystal, as r²SCAN+rVV10 relaxes that. Its edges are the free sheet's in HSE06, each moved as spin–orbit coupling moves r²SCAN's. The code is our DFT code, but for the crystal, the spin–orbit shifts and the glass's ε∞, which are VASP's.", "check_against_measurements": {"summary": "This method failed its check, against 20 barriers for holes by photoemission on MoS₂ and WS₂ of one or more layers. A change of insulator was 1.31 eV off (root mean square), where 0.5 was allowed and predicting no change gives 1.28. The values were 1.0 eV off, and the worst, one each of TiO₂ and ZnO, 2.5 eV. Three changes of channel on silica were 0.95 eV off, against 0.57. Six conduction edges by internal photoemission were from 0.4 eV too low to 1.4 eV too high. These figures are from before hydrogen was tethered to the anions in the melt. The channel's gap, which the barrier for electrons subtracts, is unchecked, as are the density, the permittivity and the bonds.", "properties": {}}, "caveats": ["The barriers rest on the dipoles of the film's faces, which the potential and the assumed amount of hydrogen set, and the standard errors leave that out. The potential feels no long-range field, and nothing keeps a film unpolarised. So a stack's barriers are for the film's middle, between faces whose own can differ by 2 eV. An insulator that is grown on a sheet may meet it quite differently, and its screening of the sheet's gap isn't included.", "A stack has a gap if r²SCAN gives it over 0.3 eV at its one k-point. The others are averaged in, and the mean is unsound if they are the majority.", "By our own rule, a cell is partly crystallised if its cations' strongest Bragg peak is over half a perfect crystal's. Glassy ones have 0.15 to 0.4 of it, and some lie between.", "The hybrid's gaps of these glasses can miss those of real films by about 2 eV either way. Silica's is 9.9 eV against a measured 8.9 (Afanas'ev and Stesmans, 2000).", "The quick quench leaves defects in some films, such as molecules of water, or silicon with under four anions."], "against_photoemission": "This very pair wasn't compared. In the check's SiO₂ on multilayer WSe₂, the insulator's conduction edge over the channel's valence edge is 0.41 eV below one group's measured value. Nitrogen moves the valence edge, and this design may miss by another amount.", "this_stack": {"electron_barrier_ev": 0.884, "hole_barrier_ev": 3.843, "r2scan_gap_at_one_k_point_ev": 2.073}, "mean_of_all_stacks": {"electron_barrier_ev": 1.341, "hole_barrier_ev": 3.385, "percent_with_a_gap": 93.75}, "partly_crystallised": false, "strongest_bragg_peak_of_the_cations": 0.166, "closest_pair_across_without_hydrogen": {"atoms": "Se–O", "angstrom": 3.09}, "hydrogens_on_no_anion": 0, "oxygens_with_two_or_more_hydrogens": 0, "silicons_with_under_four_anions": 1, "quench_ps": 14.1, "structure_from_learned_potential": {"lattice_angstrom": [[11.424, 0.0, 0.0], [-5.712, 9.894, 0.0], [0.0, 0.0, 27.779]], "sites_fractional": [["W", 0.1637, 0.6635, 0.0601], ["Se", 0.8304, 0.33, 0.0009], ["Se", 0.83, 0.3306, 0.1194], ["W", 0.3292, 0.996, 0.0606], ["Se", 0.9971, 0.6632, 0.0001], ["Se", 0.9972, 0.6637, 0.1201], ["W", 0.1638, 0.1632, 0.0597], ["Se", 0.8301, 0.8293, 0.0], ["Se", 0.8298, 0.8301, 0.1199], ["W", 0.3305, 0.4971, 0.06], ["Se", 0.997, 0.1633, 0.0], ["Se", 0.9971, 0.1626, 0.1193], ["W", 0.4964, 0.8295, 0.0598], ["Se", 0.1639, 0.4969, 0.0], ["Se", 0.1638, 0.4968, 0.1201], ["W", 0.4966, 0.3301, 0.0604], ["Se", 0.1636, 0.996, 0.0002], ["Se", 0.1626, 0.9966, 0.1201], ["W", 0.6634, 0.6629, 0.06], ["Se", 0.3308, 0.3304, 0.0002], ["Se", 0.3296, 0.3299, 0.1199], ["W", 0.83, 0.9962, 0.0598], ["Se", 0.4972, 0.663, 0.0001], ["Se", 0.4972, 0.6638, 0.12], ["W", 0.6624, 0.1628, 0.0605], ["Se", 0.33, 0.8303, 0.0002], ["Se", 0.3306, 0.8299, 0.1202], ["W", 0.8306, 0.4977, 0.0602], ["Se", 0.4949, 0.1625, 0.0013], ["Se", 0.4964, 0.1632, 0.1204], ["W", 0.9965, 0.8295, 0.0601], ["Se", 0.6634, 0.4959, 0.0003], ["Se", 0.6635, 0.4967, 0.1202], ["W", 0.998, 0.3304, 0.06], ["Se", 0.6632, 0.997, 0.0002], ["Se", 0.6631, 0.9962, 0.1196], ["Si", 0.9677, 0.9906, 0.7185], ["Zr", 0.276, 0.9996, 0.7283], ["Si", 0.3205, 0.3175, 0.4569], ["O", 0.5855, 0.7361, 0.4272], ["Si", 0.1359, 0.027, 0.4319], ["Zr", 0.969, 0.0351, 0.5338], ["Zr", 0.7852, 0.4953, 0.5742], ["O", 0.385, 0.1862, 0.2549], ["N", 0.9154, 0.6653, 0.6305], ["O", 0.4484, 0.5885, 0.5016], ["O", 0.2524, 0.6326, 0.8643], ["N", 0.6207, 0.7131, 0.2979], ["Si", 0.6928, 0.7329, 0.5821], ["Si", 0.518, 0.9368, 0.7727], ["Zr", 0.5669, 0.1812, 0.6379], ["O", 0.6936, 0.9661, 0.2647], ["O", 0.1709, 0.8482, 0.5783], ["O", 0.6827, 0.0943, 0.6478], ["N", 0.4385, 0.3263, 0.4986], ["Zr", 0.1164, 0.731, 0.4114], ["O", 0.0172, 0.0198, 0.3974], ["Si", 0.5211, 0.1854, 0.2674], ["O", 0.2888, 0.115, 0.5605], ["N", 0.8394, 0.4124, 0.3678], ["N", 0.2405, 0.5379, 0.7346], ["O", 0.3667, 0.9762, 0.5082], ["O", 0.6757, 0.4723, 0.8574], ["O", 0.3508, 0.3618, 0.5849], ["O", 0.6685, 0.7054, 0.8025], ["N", 0.5891, 0.0775, 0.8076], ["O", 0.4073, 0.4587, 0.4235], ["Si", 0.7734, 0.3343, 0.3155], ["Si", 0.0371, 0.2031, 0.6449], ["N", 0.0148, 0.5567, 0.5779], ["N", 0.8042, 0.2667, 0.7213], ["Si", 0.6894, 0.7898, 0.7528], ["O", 0.9364, 0.1642, 0.4975], ["O", 0.802, 0.2144, 0.2997], ["O", 0.2883, 0.6491, 0.553], ["O", 0.956, 0.5521, 0.4408], ["Zr", 0.958, 0.7347, 0.702], ["O", 0.5425, 0.2962, 0.5845], ["O", 0.4038, 0.554, 0.6467], ["O", 0.8215, 0.4448, 0.2707], ["O", 0.9479, 0.2849, 0.6424], ["Si", 0.8206, 0.1703, 0.6782], ["Si", 0.3015, 0.1471, 0.8422], ["O", 0.3952, 0.3903, 0.7479], ["O", 0.6939, 0.6011, 0.5614], ["O", 0.4493, 0.8843, 0.4207], ["O", 0.2974, 0.0819, 0.7898], ["O", 0.0687, 0.4334, 0.5106], ["Si", 0.5956, 0.3886, 0.4742], ["Si", 0.3109, 0.9837, 0.5617], ["O", 0.9275, 0.1455, 0.8306], ["O", 0.0873, 0.9683, 0.6924], ["O", 0.8609, 0.9347, 0.3211], ["O", 0.0741, 0.9978, 0.4865], ["O", 0.2285, 0.7389, 0.4686], ["O", 0.1918, 0.3171, 0.48], ["Si", 0.3945, 0.6727, 0.8384], ["O", 0.6606, 0.9222, 0.7594], ["O", 0.6839, 0.7161, 0.6403], ["O", 0.2644, 0.1809, 0.4274], ["Si", 0.4059, 0.2746, 0.5577], ["O", 0.0045, 0.3404, 0.4241], ["O", 0.4841, 0.8373, 0.5057], ["O", 0.7155, 0.4011, 0.5075], ["O", 0.5602, 0.6801, 0.7201], ["O", 0.394, 0.3011, 0.3488], ["O", 0.8474, 0.1664, 0.2101], ["O", 0.1606, 0.3169, 0.7909], ["N", 0.8409, 0.8304, 0.7278], ["O", 0.1163, 0.5779, 0.3739], ["N", 0.6243, 0.3879, 0.7603], ["O", 0.1317, 0.0135, 0.3148], ["Zr", 0.4751, 0.5497, 0.3347], ["Si", 0.1349, 0.5208, 0.558], ["O", 0.759, 0.3686, 0.6295], ["O", 0.5534, 0.7363, 0.5746], ["N", 0.4122, 0.9278, 0.7266], ["N", 0.5944, 0.1284, 0.2333], ["Si", 0.7832, 0.394, 0.7543], ["O", 0.4451, 0.2065, 0.6925], ["Zr", 0.6181, 0.2676, 0.8452], ["Si", 0.5532, 0.607, 0.6696], ["Si", 0.5034, 0.3572, 0.7184], ["O", 0.6339, 0.9116, 0.3571], ["Si", 0.0691, 0.1663, 0.8121], ["O", 0.4131, 0.6719, 0.3621], ["N", 0.139, 0.6818, 0.6611], ["Si", 0.3785, 0.8632, 0.475], ["N", 0.6327, 0.5129, 0.3542], ["Si", 0.5164, 0.8059, 0.3923], ["O", 0.9487, 0.7314, 0.383], ["O", 0.4339, 0.2952, 0.8421], ["Si", 0.2863, 0.4458, 0.7658], ["O", 0.1382, 0.8057, 0.7455], ["Si", 0.4407, 0.7015, 0.5349], ["O", 0.0407, 0.062, 0.7687], ["N", 0.8035, 0.3434, 0.8104], ["Zr", 0.7977, 0.5638, 0.3983], ["Zr", 0.7914, 0.1678, 0.7909], ["Si", 0.7295, 0.1191, 0.2516], ["Zr", 0.2518, 0.7132, 0.7228], ["Zr", 0.952, 0.4768, 0.663], ["O", 0.1683, 0.4355, 0.5977], ["O", 0.4152, 0.7846, 0.7977], ["Zr", 0.2533, 0.2085, 0.2994], ["O", 0.5168, 0.7301, 0.8772], ["Si", 0.5262, 0.5919, 0.4532], ["O", 0.5797, 0.3217, 0.42], ["O", 0.3187, 0.425, 0.2856], ["Si", 0.012, 0.0353, 0.3393], ["Zr", 0.5701, 0.4995, 0.8127], ["Si", 0.2851, 0.4169, 0.6232], ["O", 0.195, 0.9318, 0.4168], ["O", 0.6487, 0.5541, 0.4587], ["O", 0.4244, 0.0221, 0.6039], ["O", 0.0371, 0.1331, 0.5952], ["N", 0.5963, 0.2613, 0.3205], ["O", 0.8151, 0.8684, 0.559], ["O", 0.3871, 0.5362, 0.8135], ["O", 0.1933, 0.2984, 0.6626], ["O", 0.5646, 0.4703, 0.6757], ["Si", 0.9812, 0.4572, 0.3998], ["Si", 0.0746, 0.7082, 0.6088], ["Si", 0.7031, 0.8834, 0.3099], ["O", 0.1595, 0.1422, 0.8523], ["O", 0.077, 0.1931, 0.3222], ["N", 0.9239, 0.0967, 0.6883], ["Si", 0.046, 0.3109, 0.4765], ["O", 0.3397, 0.0696, 0.8835], ["N", 0.8927, 0.5383, 0.7246], ["O", 0.6575, 0.2219, 0.9081], ["Si", 0.5498, 0.3427, 0.3617], ["H", 0.2486, 0.4478, 0.2819], ["H", 0.902, 0.5292, 0.2772], ["H", 0.6889, 0.6881, 0.2852], ["H", 0.8724, 0.2533, 0.1966], ["H", 0.6247, 0.1373, 0.9245], ["H", 0.6051, 0.7607, 0.8631], ["H", 0.1957, 0.5415, 0.8754], ["H", 0.2918, 0.9725, 0.8843]]}, "structure_after_r2scan": {"lattice_angstrom": [[11.424, 0.0, 0.0], [-5.712, 9.894, 0.0], [0.0, 0.0, 27.779]], "sites_fractional": [["W", 0.166, 0.6861, 0.0622], ["Se", 0.833, 0.3532, 0.0024], ["Se", 0.8325, 0.3531, 0.1222], ["W", 0.3326, 0.0195, 0.0625], ["Se", 0.9992, 0.686, 0.0021], ["Se", 0.9995, 0.6863, 0.1224], ["W", 0.1663, 0.1859, 0.0617], ["Se", 0.8324, 0.8521, 0.002], ["Se", 0.8326, 0.8529, 0.1223], ["W", 0.3329, 0.5194, 0.0622], ["Se", 0.9994, 0.1862, 0.0017], ["Se", 0.0004, 0.1854, 0.1219], ["W", 0.4989, 0.8522, 0.0621], ["Se", 0.166, 0.5192, 0.0021], ["Se", 0.166, 0.5192, 0.1223], ["W", 0.4994, 0.3526, 0.0624], ["Se", 0.1662, 0.019, 0.002], ["Se", 0.1658, 0.0197, 0.1224], ["W", 0.6657, 0.6858, 0.0623], ["Se", 0.3334, 0.353, 0.0019], ["Se", 0.3322, 0.3522, 0.1223], ["W", 0.8331, 0.0195, 0.062], ["Se", 0.4992, 0.6856, 0.0021], ["Se", 0.4993, 0.6862, 0.1225], ["W", 0.6655, 0.1861, 0.0624], ["Se", 0.3325, 0.8528, 0.0021], ["Se", 0.3328, 0.8526, 0.1225], ["W", 0.8328, 0.5198, 0.0623], ["Se", 0.4984, 0.186, 0.0025], ["Se", 0.4992, 0.1861, 0.1228], ["W", 0.9994, 0.8527, 0.0622], ["Se", 0.6659, 0.5192, 0.0021], ["Se", 0.666, 0.5195, 0.1225], ["W", 0.9994, 0.3522, 0.0622], ["Se", 0.6657, 0.0192, 0.0022], ["Se", 0.6657, 0.0186, 0.1221], ["Si", 0.9667, 0.9841, 0.719], ["Zr", 0.2794, 0.9971, 0.7264], ["Si", 0.3172, 0.3079, 0.4566], ["O", 0.5783, 0.7278, 0.4256], ["Si", 0.1383, 0.0192, 0.4312], ["Zr", 0.973, 0.03, 0.5333], ["Zr", 0.7827, 0.4892, 0.5746], ["O", 0.3745, 0.1684, 0.2569], ["N", 0.9137, 0.6592, 0.6298], ["O", 0.4411, 0.5827, 0.5006], ["O", 0.2572, 0.638, 0.8628], ["N", 0.6187, 0.7046, 0.2961], ["Si", 0.6929, 0.7287, 0.581], ["Si", 0.5223, 0.9338, 0.771], ["Zr", 0.5657, 0.1735, 0.6371], ["O", 0.7012, 0.9579, 0.2619], ["O", 0.1689, 0.8422, 0.5784], ["O", 0.6828, 0.09, 0.649], ["N", 0.4358, 0.3202, 0.4988], ["Zr", 0.1134, 0.721, 0.4102], ["O", 0.0175, 0.0113, 0.398], ["Si", 0.5106, 0.1693, 0.2693], ["O", 0.2874, 0.1089, 0.5606], ["N", 0.8324, 0.4044, 0.3682], ["N", 0.235, 0.5311, 0.7346], ["O", 0.361, 0.9686, 0.5068], ["O", 0.6756, 0.4655, 0.8566], ["O", 0.3516, 0.3562, 0.5855], ["O", 0.6688, 0.6999, 0.8014], ["N", 0.5921, 0.0748, 0.8055], ["O", 0.4013, 0.4494, 0.4237], ["Si", 0.764, 0.3175, 0.3173], ["Si", 0.0379, 0.1971, 0.6447], ["N", 0.0142, 0.55, 0.578], ["N", 0.8121, 0.2666, 0.7215], ["Si", 0.6904, 0.7842, 0.752], ["O", 0.9323, 0.1567, 0.4991], ["O", 0.785, 0.191, 0.3053], ["O", 0.2881, 0.6469, 0.5538], ["O", 0.9515, 0.5454, 0.4406], ["Zr", 0.9605, 0.7291, 0.7017], ["O", 0.5431, 0.2901, 0.5838], ["O", 0.404, 0.5513, 0.6458], ["O", 0.8192, 0.4175, 0.2695], ["O", 0.9478, 0.2781, 0.6417], ["Si", 0.8222, 0.1654, 0.6787], ["Si", 0.3028, 0.143, 0.8403], ["O", 0.3971, 0.3886, 0.7462], ["O", 0.6898, 0.5939, 0.5614], ["O", 0.4417, 0.8732, 0.4185], ["O", 0.2971, 0.0822, 0.7868], ["O", 0.0727, 0.4287, 0.5101], ["Si", 0.5928, 0.3846, 0.4739], ["Si", 0.3087, 0.9768, 0.5609], ["O", 0.9326, 0.149, 0.8334], ["O", 0.0896, 0.9673, 0.6931], ["O", 0.8575, 0.925, 0.3231], ["O", 0.078, 0.991, 0.4863], ["O", 0.2238, 0.729, 0.4683], ["O", 0.1847, 0.3008, 0.4792], ["Si", 0.397, 0.6712, 0.8371], ["O", 0.6639, 0.9177, 0.758], ["O", 0.6827, 0.7149, 0.6392], ["O", 0.2673, 0.173, 0.4261], ["Si", 0.4053, 0.2685, 0.5578], ["O", 0.9966, 0.3306, 0.4249], ["O", 0.4811, 0.8332, 0.504], ["O", 0.714, 0.3988, 0.5067], ["O", 0.5598, 0.6761, 0.7192], ["O", 0.3884, 0.3029, 0.3463], ["O", 0.8469, 0.1795, 0.2143], ["O", 0.1652, 0.3069, 0.7895], ["N", 0.8412, 0.8222, 0.7264], ["O", 0.1106, 0.5663, 0.3741], ["N", 0.624, 0.3823, 0.759], ["O", 0.1287, 0.0093, 0.3138], ["Zr", 0.4699, 0.5414, 0.3313], ["Si", 0.1351, 0.5163, 0.5577], ["O", 0.7585, 0.3634, 0.6302], ["O", 0.5565, 0.7363, 0.572], ["N", 0.4159, 0.9246, 0.7245], ["N", 0.5825, 0.1074, 0.2371], ["Si", 0.782, 0.389, 0.7544], ["O", 0.4465, 0.204, 0.6909], ["Zr", 0.6146, 0.2574, 0.8465], ["Si", 0.5535, 0.604, 0.6687], ["Si", 0.5047, 0.3546, 0.7172], ["O", 0.6264, 0.9014, 0.3542], ["Si", 0.0689, 0.1604, 0.8133], ["O", 0.4071, 0.6611, 0.3597], ["N", 0.1357, 0.6753, 0.6613], ["Si", 0.3732, 0.8558, 0.4732], ["N", 0.6293, 0.5077, 0.3537], ["Si", 0.5098, 0.796, 0.3897], ["O", 0.9471, 0.7237, 0.382], ["O", 0.4334, 0.2917, 0.8405], ["Si", 0.2865, 0.441, 0.7655], ["O", 0.1427, 0.8025, 0.7442], ["Si", 0.4391, 0.6987, 0.534], ["O", 0.0283, 0.0503, 0.7709], ["N", 0.8021, 0.3395, 0.8106], ["Zr", 0.7931, 0.558, 0.3977], ["Zr", 0.7971, 0.1693, 0.7921], ["Si", 0.724, 0.1085, 0.2537], ["Zr", 0.2561, 0.7101, 0.7214], ["Zr", 0.9514, 0.4682, 0.6639], ["O", 0.1687, 0.4302, 0.5971], ["O", 0.4176, 0.78, 0.795], ["Zr", 0.2452, 0.2047, 0.2966], ["O", 0.5198, 0.7289, 0.8755], ["Si", 0.5191, 0.5846, 0.4524], ["O", 0.5734, 0.3182, 0.4195], ["O", 0.3281, 0.4207, 0.2777], ["Si", 0.0095, 0.0281, 0.34], ["Zr", 0.571, 0.4935, 0.8124], ["Si", 0.2851, 0.4124, 0.623], ["O", 0.1962, 0.9232, 0.4156], ["O", 0.6435, 0.5497, 0.4587], ["O", 0.4236, 0.0148, 0.6027], ["O", 0.0405, 0.1279, 0.595], ["N", 0.5875, 0.2528, 0.3214], ["O", 0.8192, 0.8622, 0.5582], ["O", 0.3869, 0.5328, 0.8126], ["O", 0.1936, 0.2947, 0.6627], ["O", 0.5657, 0.4677, 0.6743], ["Si", 0.9741, 0.4473, 0.4001], ["Si", 0.0727, 0.7012, 0.6086], ["Si", 0.7017, 0.8742, 0.3084], ["O", 0.1599, 0.1332, 0.8525], ["O", 0.0722, 0.1867, 0.3242], ["N", 0.925, 0.091, 0.6879], ["Si", 0.0421, 0.3021, 0.4767], ["O", 0.3538, 0.069, 0.8785], ["N", 0.8916, 0.5334, 0.7242], ["O", 0.6609, 0.208, 0.9061], ["Si", 0.542, 0.3372, 0.361], ["H", 0.2884, 0.4604, 0.2575], ["H", 0.8764, 0.5119, 0.2766], ["H", 0.6841, 0.678, 0.2816], ["H", 0.8719, 0.2722, 0.2084], ["H", 0.6617, 0.1369, 0.9246], ["H", 0.6076, 0.7546, 0.8621], ["H", 0.2202, 0.5743, 0.8888], ["H", 0.3099, 0.9729, 0.8831]]}, "definitions": "The barrier for holes is the channel's valence edge less the insulator's, and that for electrons is the insulator's conduction edge less the channel's. By our own rule, the glass's valence edge passes over one filled level for every 20 anions, which in oxides usually puts it 0.2 to 0.7 eV under the highest, and with nitrogen can put it further. Its conduction edge passes over up to as many empty levels that are spread over fewer than ten atoms.", "run_times": ["r²SCAN and HSE06 on the channel in our DFT code, 2 runs (3 to 12 atoms): 24 to 45 s each on 16 vCPUs (AMD EPYC, Intel Xeon).", "melt, quench and vibrations of the glass with PET-MAD, 6 runs (113 atoms): 938 to 1,040 s each on 4 vCPUs (Intel Xeon).", "r²SCAN relaxation of the glass in our DFT code, 6 runs (113 atoms): 189 to 367 s each on 16 vCPUs (AMD EPYC).", "levels of the glass in our DFT code, once with HSE06 and twice with dielectric-dependent PBE0, 6 runs (113 atoms): 261 to 456 s each on 16 vCPUs (AMD EPYC, Intel Xeon).", "melt and quench of the film with PET-MAD, 16 runs (144 atoms): 1,112 to 2,999 s each on 4 vCPUs (AMD EPYC, Intel Xeon).", "relaxation of the sheet on the film with PET-MAD and D3, 16 runs (180 atoms): 383 to 967 s each on 4 vCPUs (AMD EPYC, Intel Xeon).", "r²SCAN+rVV10 relaxation of the stack in our DFT code, 16 runs (180 atoms): 77 to 222 s each on 16 vCPUs (AMD EPYC, Intel Xeon)."]}